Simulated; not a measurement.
{"formula": "Zr4AuAs", "space_group": "P4/mcc", "property": "orbital make-up of the electronic states", "method": {"name": "r²SCAN, with Löwdin's projections of the states", "program": "our DFT code", "known_error": "In our tests on 61 crystals, our DFT code and VASP agreed within 0.05 eV on a centre and 1 point on a share nine times in ten, but another choice of orbitals often changes a share by 10 to 60% of itself, and typically moves a centre by 0.1 eV, or by 0.3 for an early metal's d and 0.7 for a metal's p."}, "notes": ["Our DFT code projects the states on free atoms' orbitals, made orthogonal by Löwdin's method, and our own script averages over energy, so counts and shares are approximate.", "A shell's centre is the mean energy of the middle 80% of its filled states, over all its element's atoms, and its marks are the means around their 10% and 90% points. Its count includes its share of the bonds, so a formally empty shell has one too.", "Energies are from the Fermi level, and states are counted down to −12 eV, or −17 for Zr 4d, As 4s and As 4p. A shell may have gaps between its marks, so its centre is a mean and needn't be a level. Weight in a distant band can pull a mark far out, and the centre too.", "Densities of states are of both spins, and are converged to about 5%, except beside narrow peaks and in dips. Those at the Fermi level are averaged over about 0.1 eV, so beside a steep edge they take in its tail.", "The rest of the states lies in shells that aren't named, such as most elements' outer s, or in no orbital, as between the atoms. Most metals' empty p shells aren't projected on, so their neighbours' counts and shares take in part of that weight.", "These states are calculated without spin–orbit coupling, which would split Au 5d."], "values": {"filled_shells": {"Zr 4d": {"electrons_per_atom": 3.1, "centre_eV": -1.58, "lower_mark_eV": -5.1, "upper_mark_eV": -0.3}, "Au 5d": {"electrons_per_atom": 9.4, "centre_eV": -5.51, "lower_mark_eV": -6.5, "upper_mark_eV": -4.1}, "As 4s": {"electrons_per_atom": 1.5, "centre_eV": -12.0, "lower_mark_eV": -13.4, "upper_mark_eV": -7.5}, "As 4p": {"electrons_per_atom": 3.6, "centre_eV": -4.21, "lower_mark_eV": -6.4, "upper_mark_eV": -1.9}}, "states_at_the_fermi_level_per_eV_per_atom": 0.69, "mean_states_per_eV_per_atom_in_ranges_from_the_fermi_level": {"−1.5 to 0 eV": 1.04, "−0.3 to 0 eV": 0.82, "0 to 0.3 eV": 0.63, "0 to 1.5 eV": 0.74}, "shares_at_the_fermi_level_percent": {"Zr 4d": 79, "Au 5d": 3, "As 4p": 3, "the rest": 14}, "states_at_the_fermi_level_per_eV_per_atom_of_its_element": {"Zr 4d": 0.82, "Au 5d": 0.14, "As 4s": 0.017, "As 4p": 0.12}}, "structure": {"cell": {"a": 6.661, "c": 5.545}, "sites": [["Zr", "8m", 0.1584, 0.3495, 0], ["Au", "2a", 0, 0, 0.25], ["As", "2c", 0.5, 0.5, 0.25]], "relaxed_in": "r²SCAN", "starting_structure": "a calculated one from the Alexandria database"}, "ground_state": {"method": "r²SCAN", "program": "our DFT code", "energy_above_hull_meV_per_atom": 61, "magnetic_order": "none"}, "notes_on_the_results": {"notes": ["Within 1.5 eV of the Fermi level the density of states, per eV and atom and averaged over about 0.1 eV, is highest (1.42) at −0.80 eV. It stays above half of that from −1.63 to −0.08 eV, which reaches beyond those 1.5 eV. Within 1.5 eV of the Fermi level it is lowest (0.51) at the upper end of that range."]}, "run_times": {"this_property": ["Our DFT code, r²SCAN single point with density of states (12 atoms, 252 k-points, 1,200-point k-mesh for the density of states): 26 s on 16 vCPUs (AMD EPYC)."]}}